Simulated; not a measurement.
{"fragment": "CH3C(N)NC(CH2)CO", "formula": "C5H5N2O", "face": "Cu(111)", "about": "Part of a network of reactions for the thermal atomic layer deposition of Cu on itself. The slab was cut from the crystal at rev-vdW-DF2's lattice (a = 3.608 Å), and is 6.2 Å thick, with its lowest 50% of atoms held. In rev-vdW-DF2's tests of this slab with Cl, CO and an adatom, a finer k-mesh than the energies' moved an energy of adsorption by up to 0.02 eV (1.4%), a wider cell (where the site was the same) by 0.03 eV (2.2%), and more held layers by 0.04 eV (3.0%), where the percentages are of those energies' mean size.", "method": "Plane-wave PAW DFT. rev-vdW-DF2 made the structures and vibrations, from starts that learned potentials proposed, and r²SCAN+rVV10, optB88-vdW and RPBE are single points on those structures. optB88-vdW is close kin to rev-vdW-DF2, so their agreement shows little, and RPBE has no dispersion, so it binds large fragments too weakly. A star marks what is adsorbed. Each fragment is alone in its cell on a clean face, where a film that grows is crowded and rough. Energies are electronic, with no zero-point energy unless they say so. The slab is Cu64, with its lowest 32 atoms held, in a cell of 0.90 nm² by 25 Å, with a dipole correction. Its k-mesh is 2×2 shifted for structures and 4×4 shifted for energies, which are extrapolated from a Gaussian smearing of 0.2 eV. Each energy had a search for lower electronic states. rev-vdW-DF2's also tested for a magnet, and the other methods have spin only where it found one. Free molecules and solids were relaxed in rev-vdW-DF2 too, in cells and meshes of their own, and each method has one cutoff for them and the slab. Atoms count as bonded within 1.22 times the sum of their covalent radii plus 0.1 Å, and hollows of different stacking aren't told apart. Wavenumbers are with the slab held still, so by the reduced mass the stretch of a bond to one of its atoms is too low, by up to about half where that atom is much the lighter.", "search": "The learned potential PET-MAD relaxed 112 starts, which were made by docking it at random sites. It then tried 96 changes to the lowest. Another learned potential relaxed 144 more starts. DFT relaxed 5 of the proposed structures.", "known_errors": ["Against 9 binding energies of H, O and small molecules on Ru, Rh and Ir, derived from measurements, the mean absolute error was 0.33 eV (29% of the mean size) in rev-vdW-DF2, 0.49 (43%) in r²SCAN+rVV10, 0.33 (29%) in optB88-vdW and 0.29 (25%) in RPBE. In rev-vdW-DF2, all of them were too strong. RPBE's error is mostly that of NH₃ and two alkanes, which it binds too weakly or not at all. In rev-vdW-DF2, 7 differences between them of over 0.2 eV (0.61 on average) were 25% off, and 100% had the right sign. So rev-vdW-DF2 missed our pass mark (0.2 eV and 25%, with differences under 50% off and 85% right in sign). Trends between faces are barely tested. No measured case had a halogen, a precursor or a large ligand, or was on Mo or a compound.", "A random 75 early fragments were searched again, about three times as hard and from another seed. In rev-vdW-DF2 that found a state over 0.1 eV lower (3% of a mean formation energy) in 6 of them, by at most 0.8 eV. The larger ones among them had had about 50 to 65 starts on PET-MAD, where later ones have 112."], "first_starts_that_became_something_else_on_PET-MAD": {"[CH2][C]12([C][O])[N][C]1([CH3])[N]2*": 3, "cyclo[C(CH3)NC(CO)CH2N]*": 2, "cyclo[C(CH2)C(O)NC(CH3)N]*": 2, "cyclo[C(CH3)N(C(CH2)(CO))N]*": 1}, "formation_energy_eV": {"reaction": "5 CH4(g) + H2O(g) + 2 NH3(g) → CH3C(N)NC(CH2)CO* + 11.5 H2(g)", "rev-vdW-DF2": 8.24, "r²SCAN+rVV10": 8.79, "optB88-vdW": 8.05, "RPBE": 10.79, "range": "2.74 eV, 31% of their mean size (0.74 eV without RPBE)", "signs": "agree"}, "in_rev-vdW-DF2": {"bonded": "C to 1 Cu; C to 2 Cu; O to 1 Cu; N to 3 Cu", "bonds_to_the_slab_Å": {"C1–Cu(s)": [2.14], "C5–Cu(s)": [1.97, 2.31], "O6–Cu(s)": [2.15], "N13–Cu(s)": [1.95, 1.95, 1.96]}, "own_bonds_Å": {"C1–C4": 1.42, "C4–C5": 1.52, "C5–O6": 1.25, "C4–N7": 1.34, "N7–C8": 1.33, "C8–C9": 1.5, "C8–N13": 1.35}, "bader_charge_e": -1.18, "bader_charges_e": {"C1": -0.14, "C4": 0.48, "C5": 0.61, "O6": -1.07, "N7": -1.13, "C8": 1.03, "C9": 0.03, "N13": -1.17}, "work_function_eV": {"clean": 5.02, "with_it": 4.79}, "d_band_centre_of_the_bonded_atoms_when_clean_eV": -2.44, "largest_move_of_a_slab_atom_Å": 0.19, "wavenumbers_cm-1": "71 89 95 111 137 201 216 230 257 312 335 382 391 484 506 574 628 645 674 797 851 869 975 1007 1033 1166 1282 1323 1344 1389 1422 1427 1440 1446 2945 3005 3006 3055 3102", "poses_and_their_eV_above_it_on_the_structures_mesh": [["C to 1 Cu; C to 2 Cu; O to 1 Cu; N to 3 Cu", 0.0], ["C to 2 Cu; N to 1 Cu; N to 3 Cu", 0.03], ["C to 1 Cu (×3); N to 1 Cu; N to 3 Cu", 0.03], ["C to 1 Cu (×3); N to 1 Cu; N to 3 Cu", 0.07], ["C to 2 Cu; N to 1 Cu; N to 3 Cu", 0.09]], "structure_Å": "C1 0.00 0.00 2.30; H2 -0.41 -0.85 2.84; H3 -0.61 0.91 2.32; C4 1.40 0.17 2.37; C5 2.02 1.37 1.66; O6 3.08 1.88 2.06; N7 2.24 -0.65 3.01; C8 3.45 -0.96 2.55; C9 4.51 -1.37 3.53; H10 5.19 -0.52 3.70; H11 4.05 -1.64 4.50; H12 5.10 -2.21 3.14; N13 3.74 -0.94 1.23; Cu(s) -0.10 -0.25 0.18; Cu(s) 2.45 -0.16 -0.02; Cu(s) 1.19 2.06 0.02; Cu(s) 3.85 2.10 0.06; Cu(s) 5.14 -0.19 0.11; Cu(s) 3.79 -2.49 0.05"}, "run_times": ["a search for a fragment's poses with the learned potential PET-MAD (77 atoms): 1,024 s on 16 vCPUs (Intel Xeon).", "relaxations with a learned potential, and not DFT (77 atoms): 22 s on one shared H100.", "rev-vdW-DF2 relaxation of a slab, 6 runs (64 to 77 atoms): 33 to 383 s each on 16 vCPUs (AMD EPYC, Intel Xeon).", "rev-vdW-DF2 single point on a slab, with a search for lower electronic states, 4 runs (64 to 77 atoms): 22 to 1,187 s each on 16 vCPUs (AMD EPYC, Intel Xeon).", "r²SCAN+rVV10 single point on a slab, with a search for lower electronic states, 2 runs (64 to 77 atoms): 210 to 409 s each on 16 vCPUs (AMD EPYC, Intel Xeon).", "optB88-vdW single point on a slab, with a search for lower electronic states, 2 runs (64 to 77 atoms): 73 to 242 s each on 16 vCPUs (Intel Xeon).", "RPBE single point on a slab, with a search for lower electronic states, 2 runs (64 to 77 atoms): 36 to 50 s each on 16 vCPUs (AMD EPYC).", "rev-vdW-DF2 force constants of an adsorbate by finite differences in the DFT code, 3 runs (77 atoms): 240 to 755 s each on 16 vCPUs (AMD EPYC, Intel Xeon)."]}